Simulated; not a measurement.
{"formula": "V2O5", "space_group": "Pmmn", "property": "the band gap in the modified Becke–Johnson potential, a semilocal stand-in for a hybrid", "method": {"name": "the mBJ potential, starting from the crystal as relaxed in r²SCAN+rVV10", "program": "VASP 6.6.1", "run_in": "mBJ", "in_general": "Tran and Blaha's potential (2009) is made for gaps. It is self-consistent on the ground state's structure and magnetic order, without spin–orbit coupling. In our tests against measured gaps, it erred by 0.2 eV without bias for 29 common s–p semiconductors, where r²SCAN was 0.55 too low. mBJ averaged 0.7 too low for wide-gap insulators, 0.4 for empty d shells and 1.3 for copper(I). Open d shells can be far off. VASP gives the potential and its levels, and our own scripts find the band edges.", "caveats": ["The authors of mBJ fitted its two parameters to the measured band gaps of 23 solids, and this crystal may have been among them."]}, "structure": {"origin_choice": 2, "cell": {"a": 3.535, "b": 11.564, "c": 4.222}, "sites": [["V", "4e", 0.25, 0.1018, 0.1118], ["O", "2a", 0.25, 0.25, 1.0064], ["O", "4e", 0.25, 0.1032, 0.4852], ["O", "4e", 0.25, 0.5687, 0.9962]], "relaxed_in": "r²SCAN+rVV10", "starting_structure": "a measured one from the Crystallography Open Database"}, "values": {"band_gap_in_mBJ_in_eV": 2.62, "excess_of_the_least_direct_gap_over_the_band_gap_in_mBJ_in_eV": 0.28}, "notes_on_the_results": {"notes": ["Band gap in mBJ, by VASP, on the structure that r²SCAN+rVV10 gave: 2.62 eV, indirect, from a point near k = (0.47, 0, 0.5) to Γ. The least direct gap is 2.89 eV, at the zone-boundary point k = (0, 0, 0.5). Here k is in the reciprocal axes of the conventional cell.", "The potential's strength c, which follows from the cell's mean of |∇ρ|/ρ, is 1.48. Becke and Johnson's own potential has c = 1.", "Band gap in r²SCAN+rVV10 itself, by our DFT code in the ground state: 2.05 eV, indirect, from a point near k = (0.47, 0, 0.5) to Γ."]}, "run_times": {"this_calculation": ["VASP, mBJ ground state and band-edge search (14 atoms, 48 k-points): 4.1 min on 16 vCPUs (Intel Xeon)."]}}